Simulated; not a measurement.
{"formula": "PbTcCl6", "space_group": "C2/m", "property": "relaxed structure and formation energy", "method": {"name": "r²SCAN+rVV10", "program": "dft", "known_error": "On crystals of molecules or chains in our tests, it missed measured formation enthalpies by 0.07 eV per atom and volumes by 3% on average. Its competing phases and elements may have used any of our builds. Put on one zero, their energies agreed within 0.13 meV per atom in nine of ten, but about one magnetic run in fifty ended in another state."}, "notes": ["The values with spin–orbit coupling rest on a further run, with no atom moved and the spins started along c. All the others leave it out. In our tests on four compounds of Pb, formation energies lay 0.12 eV per atom below measured enthalpies on average without the coupling, and 0.03 below with it.", "The hull is built from a list of measured and predicted phases of these elements, in the same method. Most of those were relaxed by a learned potential and then loosely by DFT, which in a few left the potential's cell as it was.", "In our tests the cohesive energies of 22 transition metals missed by 0.4 eV per atom on average, and a compound carries its elements' errors in proportion.", "Without spin–orbit coupling, which lowers free atoms of Tl, Pb, Bi and Po, the cohesive energy is too high.", "The density takes Tc's mass number as 98.", "A label such as Cl1 counts that element's sites, in the structure's order.", "The formation energy is relative to fcc Pb, hcp Tc and Cl₂ molecules.", "Our list of phases has no other structure of this formula, so none was compared.", "Technetium has no stable isotope, so this crystal is radioactive.", "Its gap is called direct or indirect in the zone of the magnetic cell, which is twice as large as the crystal's primitive cell and folds its bands.", "Without a U, the gap in r²SCAN+rVV10 of a compound with moments on an open d shell can be several times too narrow.", "r²SCAN+rVV10 can choose the wrong magnetic order, or give one to a crystal that really has none."], "values": {"formation_energy_eV_per_atom": -1.153, "energy_above_hull_meV_per_atom": 46, "cohesive_energy_eV_per_atom": 3.36, "band_gap_eV": 1.83, "gap_is_direct": false, "least_direct_gap_eV": 1.91, "density_g_per_cm3": 3.81, "volume_Å3_per_atom": 28.19, "magnetic_order": "antiferromagnetic", "kind_of_order_is_decided_in_this_method": true, "net_moment_μB_per_formula_unit": 0.0, "formation_energy_with_spin_orbit_eV_per_atom": -1.112, "band_gap_with_spin_orbit_eV": 1.79, "dimensions_of_bonding": 1, "is_polar": false, "nearest_neighbours_Å": {"Tc–Cl": 2.35, "Pb–Cl": 2.95}, "neighbours": {"Pb": "6 Cl at 2.95 Å", "Tc": "6 Cl (2 at 2.35 and 4 at 2.36 Å) [TcCl₆ octahedron]", "Cl1": "1 Tc at 2.35 Å and 1 Pb at 2.95 Å (Tc–Cl–Pb 86°)", "Cl2": "1 Tc at 2.36 Å and 1 Pb at 2.95 Å (Tc–Cl–Pb 86°)"}, "shortest_distances_of_other_pairs_Å": {"Pb–Tc": 3.66}, "lowest_mixture_of_other_formulas": [{"formula": "TcCl4", "space_group": "Pbca", "share_of_atoms": 0.625, "formation_energy_eV_per_atom": -1.039, "structure_is_from": "the Materials Project"}, {"formula": "PbCl2", "space_group": "Pnma", "share_of_atoms": 0.375, "formation_energy_eV_per_atom": -1.464, "structure_is_from": "the Materials Project"}], "energy_above_that_mixture_meV_per_atom": 46}, "structure": {"cell": {"a": 7.887, "b": 9.045, "c": 7.314, "beta": 120.19}, "sites": [["Pb", "2a", 0, 0, 0], ["Tc", "2c", 0, 0, 0.5], ["Cl", "4i", 0.2775, 0, 0.4608], ["Cl", "8j", 0.1389, 0.182, 0.7675]], "relaxed_in": "r²SCAN+rVV10", "before_relaxation": {"source": "a calculated one from the Alexandria database", "space_group": "C2/m", "cell": {"a": 8.408, "b": 10.552, "c": 7.197, "beta": 116.94}, "sites": [["Pb", "2a", 0, 0, 0], ["Tc", "2c", 0, 0, 0.5], ["Cl", "4i", 0.2568, 0, 0.4418], ["Cl", "8j", 0.1285, 0.1582, 0.7625]]}}, "notes_on_the_results": {"notes": ["DFT reaches this structure both by itself and after a learned potential has taken the relaxation's first steps. No distortion of lower symmetry was looked for, except any that an order of spins or orbitals brings, so the crystal may be unstable against one.", "Through its 6 Cl, Pb shares faces with 2 Tc. Through its 6 Cl, Tc shares faces with 2 Pb.", "The strongest bonds, judged by their lengths, form chains, and the shortest contact between those is Cl–Cl at 3.19 Å."]}, "run_times": {"relaxation_and_ground_state": ["The learned potential PET-MAD, first guess at the structure, which DFT may not use (8 atoms): 13 s on 4 vCPUs (AMD EPYC).", "r²SCAN+rVV10 single point, 8 runs (8 atoms): from 6 s (45 k-points, spin-polarised) to 15 s (36 k-points, spin-polarised) on 4 vCPUs, summing to 65 s.", "r²SCAN+rVV10 single point, 11 runs (spin-polarised, light settings): from 5 s (16 atoms, 24 k-points) to 14 s (16 atoms, 50 k-points) on 16 vCPUs (Intel Xeon), summing to 99 s.", "r²SCAN+rVV10 relaxation, 6 runs (spin-polarised): from 5 s (8 atoms, 32 k-points, 2 steps) to 31 s (8 atoms, 180 k-points, 5 steps) on 16 vCPUs (Intel Xeon), summing to 1.8 min.", "r²SCAN+rVV10 single point with band energies, 3 runs (16 atoms, spin-polarised): from 12 s (18 k-points, bands at 10 k-points) to 34 s (90 k-points, bands at 81 k-points) on 16 vCPUs (Intel Xeon), summing to 75 s.", "r²SCAN+rVV10+SOC single point with band energies (16 atoms, 18 k-points, bands at 10 k-points): 34 s on 16 vCPUs (Intel Xeon).", "Together these used 90 vCPU-minutes."]}}